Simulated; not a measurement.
{"film": "amorphous In–Ga oxide (In:Ga = 1:2)", "defect": "one added H", "method": "Plane-wave PAW DFT in VASP 6.6.1, with the potentials In_d, Ga_d_GW, Zn, O and H, at 450 eV, in a periodic amorphous cell of about 72 metal atoms, made self-consistent at the one k-point (¼, ¼, ¼). Each run begins with a rough one in PBEsol, which in a charged cell gives a BRMIX warning, as it starts from neutral atoms. Every run is a single point at a structure that r²SCAN relaxed in our DFT code, in a cell that a learned potential had quenched. A defect's structure is a minimum from a search about one site. It needn't be the lowest there, nor its charge the stable one. The cell has one defect for about 100 O, and a uniform background cancels any charge. Its O are matched to the perfect film's by the least movement, which also names any vacant site, and a distance from the defect is from the nearest of that site and its H. r²SCAN and LAK are meta-GGAs, and HSE06 is a screened hybrid. A quadrupole coupling, as NMR sees it, is C_Q = eQV_zz/h, where V_zz is the largest principal value in size of the electric field gradient at the nucleus, with the atoms at rest and no spin. η is that tensor's asymmetry, from 0 to 1, and near 1 the sign of C_Q means little. Q is 2.85783 for ²H, −25.58 for ¹⁷O, 772 for ¹¹⁵In, 107 for ⁷¹Ga and 122 for ⁶⁷Zn, in mb (Pyykkö, Mol. Phys. 116, 1328, 2018), the last good to 8%. The cores are frozen, so their polarisation is left out. The atoms described are any H, any hydroxyl's O, the nearest metal to any H on metal and, where electrons are trapped, the nearby metal or pair of metals whose spheres gain most s electrons in r²SCAN. Beside an H, those must also match the metals that hold the electrons in our DFT code. If that leaves no O or no metal, the most changed one is added, which is that within 4 Å whose 1s level the defect moves most, up or down. In, Ga and Zn count as bonded to O within 2.65, 2.35 and 2.5 Å, and to H within 2.45, 2.2 and 2.25, and H to O within 1.3.", "film's_making": "The film is modelled by 8 cubic, periodic and stoichiometric cells of 180 atoms, with no surface and no hydrogen of their own. A learned potential cooled each from a melt, at 10 K/ps from 1,900 to 700 K, at no pressure. r²SCAN relaxed the cells to zero pressure, though a cube keeps a shear stress of about 1 GPa, and aged them: it put a vacancy (neutral, and +2) or a proton at each O, or a hydride beside each metal atom, relaxed, undid that and relaxed again, and kept any form that was over 0.04 eV lower with no O–O or metal–metal bond. A wider search can still find lower ones. A sputtered or ALD film isn't made so, and its structure may differ.", "known_errors": "Against PySCF's r²SCAN with all electrons in 11 small molecules, the gradients at In, Ga and Zn were on average 10 to 12% too small with the usual potentials, and 2 to 4% with semicore ones, which free the next s and p shells. With either they were about 4% too small at O, and 3% too large at H. In four cells of amorphous InGaZnO₄, semicore potentials raised In's by 10%, Ga's by 9% and Zn's by 4%. No value here is corrected for that. In five defects' cells with the usual potentials, a cutoff of 600 eV or four k-points moved an element's in r²SCAN by under 1% on average. No larger cell was tried, and no second code has repeated a film.", "lab_check": "Against seven measured couplings of Zn, Ga and O in crystalline oxides and hydroxides, r²SCAN's median miss was 20%, which misses our bar of 15%, LAK's 20% and HSE06's 18%. r²SCAN's were 20 to 26% too small at three Ga, 43% at the one Zn, and up to 17% too large at three O. With semicore potentials, which we tried afterwards, its median miss was 18%. We found none at In or H, or in a film.", "series": "Quadrupole couplings: added H atoms in amorphous In–Ga oxide (In:Ga = 1:2)", "cell": {"name": "cell 1, site 135", "atoms_with_no_defect": "In24 Ga48 O108", "side_Å": 13.02, "film's_density_g/cm³": 5.82}, "charge": "−1", "hydrogen_is": "H on metal", "atoms_within_4_Å_of_the_defect_or_described_below,_by_their_numbers_in_this_cell,_xyz_in_Å": "H 180: 0.00 0.00 0.00; Ga 51: 0.61 -1.40 -0.24; O 93: -0.94 -0.19 2.37; O 95: 2.11 1.38 0.90; O 116: 0.48 -1.62 -2.09; O 108: -0.06 1.40 -2.37; O 123: 0.14 -2.65 1.11; O 153: 2.46 -1.59 0.11; In 21: -1.98 1.50 1.61; In 9: 2.79 0.60 -0.84; O 112: -2.03 -0.87 -2.03; Ga 25: -0.58 -0.29 -3.04; O 80: -1.01 2.93 0.26; Ga 46: -1.25 2.48 -1.49; Ga 41: -1.17 -1.98 2.23; O 155: -3.24 0.24 0.53; Ga 38: 0.52 0.52 3.38; In 13: 0.96 3.16 1.07; O 107: -0.24 2.25 2.67; Ga 49: -3.51 0.13 -1.42; O 171: -3.01 1.93 -1.45; O 101: -2.72 -2.42 1.29", "about_this_form": ["This form came from a search for H on metal, which usually isn't the lowest at this charge: in r²SCAN a hydroxyl beside a metal–metal bond is often lower."], "nuclei": [{"nucleus": "²H of atom 180", "is": "an H on metal", "neighbours_(and_how_many_O_each_metal_has)": "Ga at 1.55 Å (3 O); nearest O at 2.55 and 2.68 Å", "C_Q_MHz": {"r²SCAN": 0.082, "LAK": 0.085, "HSE06": 0.083}, "η": {"r²SCAN": 0.03, "LAK": 0.03, "HSE06": 0.03}}, {"nucleus": "¹⁷O of atom 116", "is": "the most changed O within 4 Å", "neighbours_(and_how_many_O_each_metal_has)": "Ga at 1.87 Å (3 O), Ga at 1.95 Å (5 O), In at 2.12 Å (5 O)", "from_the_defect_Å": 2.69, "in_the_perfect_film": "Ga at 1.86 Å (5 O), Ga at 1.98 Å (5 O), In at 2.29 Å (6 O), In at 2.33 Å (6 O)", "moved_from_there_Å": 0.87, "in_the_perfect_film_in_r²SCAN": {"C_Q_MHz": 3.07, "η": 0.59}, "C_Q_MHz": {"r²SCAN": -3.49, "LAK": -3.41, "HSE06": -3.56}, "η": {"r²SCAN": 0.78, "LAK": 0.73, "HSE06": 0.84}}, {"nucleus": "⁷¹Ga of atom 51", "is": "the nearest metal to an H on metal", "neighbours": "O at 1.87, 1.89 and 1.90 Å; H at 1.55 Å; nearest metal In at 3.02 Å", "from_the_defect_Å": 1.55, "in_the_perfect_film": "O at 1.86, 1.91, 1.97, 1.98 and 2.02 Å; nearest metal In at 3.00 Å", "moved_from_there_Å": 1.09, "in_the_perfect_film_in_r²SCAN": {"C_Q_MHz": 14.9, "η": 0.85}, "C_Q_MHz": {"r²SCAN": 25.1, "LAK": 24.9, "HSE06": 25.4}, "η": {"r²SCAN": 0.93, "LAK": 0.93, "HSE06": 0.94}}], "other_atoms_within_4_Å": {"columns": "the atom (and its neighbours), its distance from the defect in Å, C_Q in MHz in the perfect film in r²SCAN, the same here in r²SCAN, LAK and HSE06, and η here in r²SCAN", "rows": ["O 93 (InGa2) 2.55 4.56 5.09 4.77 5.29 0.44", "O 95 (In2Ga) 2.68 5.15 5.55 5.23 5.75 0.21", "O 108 (InGa2) 2.76 4.43 4.54 4.27 4.72 0.41", "O 123 (InGa2) 2.88 4.34 4.82 4.61 4.94 0.27", "O 153 (In3Ga) 2.94 1.29 3.42 3.22 3.62 0.75", "In 21 (6 O) 2.96 169 203 201 214 0.74", "In 9 (5 O, was 6 O) 2.97 -328 -305 -304 -325 0.47", "O 112 (InGa2) 3.00 5.49 5.25 4.89 5.45 0.12", "Ga 25 (5 O) 3.11 -17.6 17.8 17.8 18.3 0.86", "O 80 (In3Ga) 3.11 -1.51 1.64 1.50 1.75 0.80", "Ga 46 (4 O) 3.15 -12.7 -10.9 -10.9 -11.2 0.63", "Ga 41 (4 O) 3.20 15.7 15.3 15.3 15.5 0.27", "O 155 (InGa2) 3.29 5.75 5.99 5.60 6.18 0.21", "Ga 38 (5 O) 3.46 -21.7 -23.0 -23.2 -24.1 0.35", "In 13 (5 O) 3.47 172 -214 -212 -224 0.86", "O 107 (In2Ga2) 3.50 -3.30 -2.97 -2.95 -2.94 0.61", "Ga 49 (5 O) 3.79 17.0 15.3 15.5 15.7 0.98", "O 171 (Ga3) 3.86 4.35 4.07 3.88 4.21 0.76", "O 101 (Ga3) 3.86 3.61 3.62 3.39 3.76 0.21"]}, "run_times": ["r²SCAN ground state, with core levels and field gradients, in VASP, 2 runs (180 to 181 atoms): 533 to 643 s each on 16 vCPUs (AMD EPYC, Intel Xeon).", "LAK ground state, with core levels and field gradients, in VASP (181 atoms): 702 s on 16 vCPUs (AMD EPYC).", "HSE06 ground state, with core levels and field gradients, in VASP (181 atoms): 2,266 s on 16 vCPUs (AMD EPYC)."]}